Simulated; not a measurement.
{"formula": "ZrNiZn5", "space_group": "P4/mmm", "property": "electric field gradients and quadrupole couplings", "method": {"name": "r²SCAN", "program": "our DFT code", "known_error": "In our tests on 74 crystals, 83 quadrupole couplings of various elements lay typically 10% from the measured ones, and within 25% four times in five, though small ones can be far off."}, "notes": ["The gradients are for atoms at rest. Vzz is the tensor's principal value of largest size. A coupling is the size of eQVzz/h, for the isotope's tabulated quadrupole moment Q (Stone, IAEA, INDC(NDS)-0833, 2021). A site's number counts its element's sites in the structure's order.", "The gradient at Ni is less sure than the known error says. In our repeats of gradients over 0.3 × 10²¹ V/m² that passed our other checks, our DFT code's and VASP's sizes differed by over a quarter at 17 of 48 sites of Ni and 12 of 44 of Ir, against 4% of all others."], "caution": "Some of these results are doubtful; see the notes after them.", "structure": {"cell": {"a": 4.139, "c": 6.351}, "sites": [["Zr", "1a", 0, 0, 0], ["Ni", "1b", 0, 0, 0.5], ["Zn", "1c", 0.5, 0.5, 0], ["Zn", "4i", 0, 0.5, 0.299]], "relaxed_in": "r²SCAN", "starting_structure": "a calculated one from the Alexandria database"}, "values": {"sites": {"Zr": {"Vzz_1e21_V_per_m2": -2.11, "asymmetry": 0.0, "isotope": "91Zr", "quadrupole_coupling_size_MHz": 8.98, "highest_NQR_line_MHz": 2.69}, "Ni": {"Vzz_1e21_V_per_m2": -0.68, "asymmetry": 0.0, "isotope": "61Ni", "quadrupole_coupling_size_MHz": 2.68, "highest_NQR_line_MHz": 1.34}, "Zn1": {"Vzz_1e21_V_per_m2": 7.09, "asymmetry": 0.0, "Vzz_axis": "along c", "isotope": "67Zn", "quadrupole_coupling_size_MHz": 20.9, "highest_NQR_line_MHz": 6.27}, "Zn2": {"Vzz_1e21_V_per_m2": 6.37, "asymmetry": 0.71, "Vzz_axis": "at right angles to c", "isotope": "67Zn", "quadrupole_coupling_size_MHz": 18.8, "highest_NQR_line_MHz": 5.22}}}, "ground_state": {"method": "r²SCAN", "program": "our DFT code", "energy_above_hull_meV_per_atom": 40, "magnetic_order": "none"}, "notes_on_the_results": {"notes": ["At Zr and Ni, a coarser mesh of k-points may change the gradient by up to a quarter, or by 0.04 × 10²¹ V/m² where it is small."]}, "run_times": {"this_property": ["Our DFT code, r²SCAN single point with electric field gradients (7 atoms, 3,528 k-points): 15 s on 16 vCPUs (AMD EPYC).", "Our DFT code, r²SCAN single point with electric field gradients (7 atoms, 1,690 k-points): 16 s on 4 vCPUs (AMD EPYC).", "Together these used 5.1 vCPU-minutes."]}}